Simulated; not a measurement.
{"what": "The passage of one Ru atom through monolayer 1H-MoS₂ with O in place of both S atoms of one column.", "series": ["Metals through monolayer 1H-MoS₂ with O in place of both S atoms of one column (the metal changes)", "Ru through openings in monolayer 1H-MoS₂ (the opening changes)"], "method": "Plane-wave PAW DFT in our DFT code, with a smooth cutoff about 540 eV, Gaussian smearing of 0.01 eV, a dipole correction and a search for lower electronic states at each minimum and top. Structures, and every value that names no other method, are from r²SCAN+rVV10 on Γ alone, at its own lattice constant. The values of HSE06+rVV10, rev-vdW-DF2, RPBE are single points at those structures, and not their own minima or saddles. HSE06's rVV10 has our DFT code's own fitted damping. RPBE has no dispersion. Each value under energies includes the change that r²SCAN+rVV10 gave on a Γ-centred 3×3 k-mesh. The periodic cell is neutral, with one guest, and the sheet free-standing, with no substrate, metal film or field. Energies are static, with no zero-point or thermal terms, and with collinear spin and no spin–orbit coupling.", "search": "The learned potential PET-MAD-S 1.6 proposed the structures: it dropped the atom on up to ten spots of each face (or of one, where they're alike) and put it at 16 random places in the sheet, all within 2.4 Å of the defect's middle, and relaxed 14 ways through, of which 1 had its minima relaxed in DFT. The minima and tops given here were then relaxed in r²SCAN+rVV10, with every atom free and the cell fixed, the tops by a climbing elastic band. The atom was also dropped into the widest channel in r²SCAN+rVV10 itself. The path is the lowest over all those hops, which may be joined through copies by symmetry. Hops that looked far lower than the highest weren't climbed. No path was tried on which the atom stays behind in place of one of the sheet's, so a lower route may exist.", "lab_check": "The barriers are unchecked, as we found no measured one for a metal's passage through a known opening. Against related measurements, mostly on supported sheets or bulk crystals, r²SCAN+rVV10 missed two of our marks. Taking a top under the free atom's energy plus 0.3 eV as passable, it gave 4 of 5 reported outcomes (3 of them inferred with DFT's help), but not the only one that was blocked, Au at bilayer silica. For K on graphene it gave a binding 46% (0.46 eV) stronger, and a height just over 7% lower, than those on graphite, against marks of 25% and 7%. It met our marks on 6 bond lengths in graphene's holes (1.2% off on average; 4 are EXAFS fits of N-doped carbon powders) and on adatoms' sites and magnetism (5 of 6 right, but not Co's site).", "known_errors": "The search can miss a lower path or minimum. A second one, with other random starts and twice the effort, moved 5 of 58 random cases' barriers by over 0.1 eV: one down by 0.4 eV (53%), and four up by 8 to 14%. Another learned potential led DFT to a barrier over 0.1 eV lower in 2 of 27 (by 4 to 5%), and to such a deeper minimum in 1 of 28 (by 7% of its binding). Cells about twice as large moved 10 barriers by 0.05 eV on average (1.5% of their mean, but 45% of the smallest), and their binding energies by up to 7%, though the cases that depend most on the k-mesh weren't among them. In 4 cases VASP, on the same structures, differed by up to 0.02 eV in the barrier (at most 8%) and up to 0.13 eV in the binding energy (29% of that one).", "definitions": "A minimum counts if the guest has pulled none of the sheet's atoms from its place and lies within 3.2 Å of the defect's axis, or else only where no other was found. A landing is the lowest such one that an atom dropped from that side relaxed into, which can lie within the sheet, or at which the proposed paths stopped at over 2.1 Å from the middle on that side, if the way from there has the same top. A barrier is the path's top over that landing, so it leaves out the energy to get away again afterwards. The binding energy is the free atom's and the empty sheet's, less that of the deepest minimum that counts, which needn't lie on the path. A height is over the sheet's middle plane, as that lies about the atom. The solid metal is hcp Ru.", "empty_sheet": {"cell": "Mo27S52O2", "unstrained_lattice_constant_A": 3.172, "faces_are_alike": true, "widest_straight_channel_radius_to_the_nuclei_A": 1.77, "cell_moment_muB": {"r²SCAN+rVV10": 0.0, "HSE06+rVV10": 0.0, "rev-vdW-DF2": 0.0, "RPBE": 0.0}, "highest_filled_and_lowest_empty_level_from_the_upper_vacuum_eV": {"r²SCAN+rVV10": [-6.11, -4.48], "HSE06+rVV10": [-6.43, -4.36]}, "about": "This is the lowest form that was found from starts near the plain cut. One whose atoms have hopped to other sites could be lower.", "largest_move_as_the_opening_relaxed_A": 0.16}, "free_atom_moment_muB": {"r²SCAN+rVV10": 4.0, "HSE06+rVV10": 4.0, "rev-vdW-DF2": 4.0, "RPBE": 4.0}, "outcome": "In r²SCAN+rVV10 the cell's moment is 2 μB at the upper landing and 0 at the top, so the barrier assumes that the spin changes freely on the way.", "energies": {"barrier_from_above_eV": {"r²SCAN+rVV10": 2.67, "HSE06+rVV10": 2.4, "rev-vdW-DF2": 2.4, "RPBE": 2.79}, "binding_energy_eV": {"r²SCAN+rVV10": 2.49, "HSE06+rVV10": 2.16, "rev-vdW-DF2": 2.79, "RPBE": 1.81}, "top_over_the_free_atom_eV": {"r²SCAN+rVV10": 0.18, "HSE06+rVV10": 0.23, "rev-vdW-DF2": -0.39, "RPBE": 0.98}, "deepest_minimum_over_the_solid_metal_eV": {"r²SCAN+rVV10": 4.18}, "top_over_the_solid_metal_eV": {"r²SCAN+rVV10": 6.86}, "deepest_minimum_over_an_adatom_on_the_perfect_sheet_eV": {"r²SCAN+rVV10": 0.36, "HSE06+rVV10": 0.33, "rev-vdW-DF2": 0.4, "RPBE": 0.45}, "top_over_an_adatom_on_the_perfect_sheet_eV": {"r²SCAN+rVV10": 3.04, "HSE06+rVV10": 2.73, "rev-vdW-DF2": 2.8, "RPBE": 3.24}}, "agreement": {"barrier_from_above": "The 4 functionals span 0.39 eV (15% of r²SCAN+rVV10's value), and agree on the sign.", "binding_energy": "The 4 functionals span 0.98 eV (39% of r²SCAN+rVV10's value), and agree on the sign.", "top_over_the_free_atom": "The 4 functionals span 1.37 eV (761% of r²SCAN+rVV10's value), and differ in sign."}, "rates": {"about": "log₁₀ of the passages a second of an atom at the upper landing, by Arrhenius's law with an assumed, and not calculated, attempt frequency of 10¹³ per second. It leaves out getting away on the far side, and the atom's leaving by easier ways.", "at_100_C": {"r²SCAN+rVV10": -23.1, "HSE06+rVV10": -19.4, "rev-vdW-DF2": -19.4, "RPBE": -24.7, "spread_in_decades": 5.3}, "at_400_C": {"r²SCAN+rVV10": -7.0, "HSE06+rVV10": -5.0, "rev-vdW-DF2": -5.0, "RPBE": -7.9, "spread_in_decades": 2.9}}, "landing_from_above": {"height_A": 2.61, "nearest_neighbours_A": {"O": [2.19], "S": [2.24, 2.24], "Mo": [2.61]}, "guest_hirshfeld_moment_muB": 1.5, "guest_bader_charge_e": 0.51, "largest_move_of_a_sheet_atom_A": 0.16, "cell_moment_muB": {"r²SCAN+rVV10": 2.0, "HSE06+rVV10": 2.0, "rev-vdW-DF2": 2.0, "RPBE": 2.0}, "highest_filled_and_lowest_empty_level_from_the_upper_vacuum_eV": {"r²SCAN+rVV10": [-5.15, -4.43], "HSE06+rVV10": [-5.35, -4.11]}}, "top_of_the_path": {"height_A": 0.25, "nearest_neighbours_A": {"S": [2.23, 2.31, 2.32, 2.57], "Mo": [2.34, 2.6, 2.61, 3.2]}, "guest_hirshfeld_moment_muB": 0.0, "guest_bader_charge_e": 0.28, "sheet_bonds_opened": ["Mo–S from 2.40 to 4.12 Å", "Mo–S from 2.40 to 3.29 Å", "Mo–S from 2.40 to 3.17 Å"], "sheet_bonds_made": ["Mo–S from 3.86 to 2.52 Å"], "largest_move_of_a_sheet_atom_A": 1.37, "cell_moment_muB": {"r²SCAN+rVV10": 0.0, "HSE06+rVV10": 0.0, "rev-vdW-DF2": 0.0, "RPBE": 0.0}, "highest_filled_and_lowest_empty_level_from_the_upper_vacuum_eV": {"r²SCAN+rVV10": [-5.57, -5.2], "HSE06+rVV10": [-5.95, -5.08]}, "energy_of_bending_the_sheet_alone_eV": 7.39}, "lower_minimum_away_from_the_opening": {"under_the_deepest_that_counts_eV": 0.4, "height_A": 2.69, "from_the_axis_A": 3.62, "nearest_neighbours_A": {"S": [2.24, 2.24, 2.25], "Mo": [2.69]}}, "path": {"about": "From above to below, in r²SCAN+rVV10, without the finer mesh. Energies count from the landing from above, and the images' include the smearing's entropy.", "steps": [{"minimum_eV": 0.0, "height_A": 2.61, "nearest_neighbours_A": {"O": [2.19], "S": [2.24, 2.24], "Mo": [2.61]}}, {"hop": "climbed", "top_eV": 0.62, "images_height_A": [2.61, 2.28, 1.77, 1.49, 1.37], "images_eV": [0.0, 0.44, 0.62, 0.42, 0.3], "images_cell_moment_muB": [2.0, 2.0, 2.0, 0.0, 0.0]}, {"minimum_eV": 0.3, "height_A": 1.37, "nearest_neighbours_A": {"Mo": [2.14, 2.83, 2.83], "S": [2.22, 2.22]}}, {"hop": "climbed", "top_eV": 2.59, "images_height_A": [1.37, 1.15, 0.48, 0.25, -0.02, -0.0], "images_eV": [0.3, 0.71, 2.17, 2.59, 1.73, 1.38], "images_cell_moment_muB": [0, 0, 0, 0, 0, 0]}, {"minimum_eV": 1.38, "height_A": -0.0, "nearest_neighbours_A": {"Mo": [2.24, 2.61, 2.69, 3.03], "S": [2.25, 2.25, 2.45, 2.45]}}, {"hop": "a copy of another by symmetry", "top_eV": 2.59, "images_height_A": [0.0, 0.02, -0.25, -0.48, -1.15, -1.37], "images_eV": [1.38, 1.73, 2.59, 2.17, 0.71, 0.3], "images_cell_moment_muB": [0, 0, 0, 0, 0, 0]}, {"minimum_eV": 0.3, "height_A": -1.37, "nearest_neighbours_A": {"Mo": [2.14, 2.83, 2.83], "S": [2.22, 2.22]}}, {"hop": "a copy of another by symmetry", "top_eV": 0.62, "images_height_A": [-1.37, -1.49, -1.77, -2.28, -2.61], "images_eV": [0.3, 0.42, 0.62, 0.44, 0.0], "images_cell_moment_muB": [0.0, 0.0, 2.0, 2.0, 2.0]}, {"minimum_eV": 0.0, "height_A": -2.61, "nearest_neighbours_A": {"O": [2.19], "S": [2.24, 2.24], "Mo": [2.61]}}], "crosses_this_far_from_the_axis_A": 2.8}, "structures": {"about": "Cartesian positions in Å, from r²SCAN+rVV10, of the guest and of 24 of the sheet's atoms about its way.", "cell": [[14.276, 8.242, 0.0], [-14.276, 8.242, 0.0], [0.0, 0.0, 17.0]], "empty": ["Mo 3.14 -1.81 0.00", "Mo 1.46 0.84 0.00", "S 3.10 0.01 1.55", "S 3.10 0.01 -1.55", "Mo -1.46 0.84 0.00", "O 0.00 0.00 1.17", "O 0.00 0.00 -1.17", "S -1.56 2.68 1.55", "S -1.56 2.68 -1.55", "S 1.56 2.68 1.55", "S 1.56 2.68 -1.55", "Mo -1.57 -4.55 0.00", "S 0.00 -5.49 1.56", "S 0.00 -5.49 -1.56", "Mo -3.14 -1.81 0.00", "S -1.54 -2.69 1.55", "S -1.54 -2.69 -1.55", "Mo 1.57 -4.55 0.00", "Mo 0.00 -1.69 0.00", "S 1.54 -2.69 1.55", "S 1.54 -2.69 -1.55", "S -4.74 -2.74 -1.56", "S -3.10 0.01 1.55", "S -3.10 0.01 -1.55"], "landing_from_above": ["Ru 0.00 -1.60 2.67", "Mo 3.15 -1.81 0.02", "Mo 1.48 0.87 0.00", "S 3.10 0.03 1.56", "S 3.10 0.01 -1.55", "Mo -1.48 0.87 0.00", "O 0.00 0.06 1.23", "O 0.00 -0.01 -1.12", "S -1.57 2.70 1.55", "S -1.57 2.68 -1.56", "S 1.57 2.70 1.55", "S 1.57 2.68 -1.56", "Mo -1.55 -4.58 0.01", "S 0.00 -5.51 1.57", "S 0.00 -5.49 -1.55", "Mo -3.15 -1.81 0.02", "S -1.64 -2.75 1.66", "S -1.51 -2.68 -1.50", "Mo 1.55 -4.58 0.01", "Mo 0.00 -1.68 0.06", "S 1.63 -2.75 1.66", "S 1.51 -2.68 -1.50", "S -4.73 -2.74 -1.56", "S -3.10 0.03 1.56", "S -3.10 0.01 -1.55"], "top_of_the_path": ["Ru -0.14 -2.83 0.18", "Mo 3.27 -1.90 -0.05", "Mo 1.55 1.32 -0.13", "S 3.03 0.06 1.43", "S 2.99 0.00 -1.65", "Mo -1.46 0.97 -0.13", "O 0.18 0.14 0.79", "O 0.07 0.64 -1.58", "S -1.54 2.69 1.52", "S -1.60 2.83 -1.58", "S 1.58 2.88 1.61", "S 1.61 3.06 -1.67", "Mo -1.85 -4.78 0.03", "S -0.09 -5.54 1.59", "S -0.05 -5.58 -1.46", "Mo -3.18 -1.88 0.02", "S -1.78 -2.95 1.68", "S -1.70 -2.95 -1.52", "Mo 1.68 -4.70 0.09", "Mo 0.80 -0.93 -0.82", "S 1.70 -2.78 1.59", "S 1.71 -2.97 -1.60", "S -4.78 -2.78 -1.54", "S -2.98 -0.01 1.50", "S -3.08 -0.02 -1.57"]}, "run_times": ["relaxation with r²SCAN+rVV10 in our DFT code (3 atoms): 6 s on 8 vCPUs (AMD EPYC).", "starting structures, relaxed by the learned potential PET-MAD-S 1.6 (81 atoms): 46 s on 4 vCPUs (AMD EPYC).", "r²SCAN+rVV10 relaxations in our DFT code, with searches for lower electronic states, 13 runs (81 to 82 atoms): 117 to 1,930 s each on 16 vCPUs (AMD EPYC, Intel Xeon).", "a search for resting places and paths, by the learned potential PET-MAD-S 1.6 (82 atoms): 1,797 s on 8 vCPUs (Intel Xeon).", "r²SCAN+rVV10 climbing elastic band in our DFT code, with a search for lower electronic states at its top, 3 runs (82 atoms): 764 to 1,341 s each on 16 vCPUs (AMD EPYC).", "single points in our DFT code, with searches for lower electronic states, by r²SCAN+rVV10, rev-vdW-DF2, RPBE, 4 runs (1 to 82 atoms): 51 to 2,245 s each on 16 vCPUs (AMD EPYC, Intel Xeon).", "HSE06+rVV10 single point in our DFT code, started from r²SCAN+rVV10's, with searches for lower electronic states, 4 runs (1 to 82 atoms): 14 to 84 s each on one H200.", "single points in our DFT code, with searches for lower electronic states, by r²SCAN+rVV10 (81 atoms): 381 s on 16 vCPUs (AMD EPYC).", "r²SCAN+rVV10 relaxation of the solid metal in our DFT code (2 atoms): 16 s on 8 vCPUs (AMD EPYC)."]}